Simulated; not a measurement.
{"formula": "Tl2NiMn2O6", "space_group": "R-3", "property": "effective masses", "method": {"name": "r²SCAN+U+rVV10 without spin–orbit coupling or phonons, as the bare bands' conductivity masses, averaged over each edge's carriers at 300 K", "program": "The DFT code and BoltzTraP2 26.3.1", "known_error": "We have no test on magnets, whose masses depend strongly on the functional and the U."}, "notes": ["A carrier's mass is the harmonic mean over directions.", "The distance to the next band is the least at one k-point, among the states within 0.1 eV of the edge.", "A density-of-states mass is that of one band with both spins which would hold as many carriers.", "Spin–orbit coupling on its heavy atoms can change the masses markedly.", "The moments are held in their order, which a real crystal may have lost at 300 K. Another order, even of nearly the same energy, can halve or double a heavy mass.", "These masses can depend strongly on the U, and with the same U two codes differed by a quarter in one of our tests. Real carriers in such a crystal may hop as small polarons, which are left out.", "Coordinates of k are in the reciprocal axes of the conventional cell.", "The remaining notes are on the crystal's structure and ground state.", "In our tests on oxides, the gap in r²SCAN with a U missed measured ones by 0.5 eV on average, and was about as often too wide as too narrow.", "r²SCAN+U+rVV10 can choose the wrong magnetic order, or give one to a crystal that really has none."], "caution": "The crystal's structure or ground state is in some doubt; see the notes after the results.", "structure": {"cell": {"a": 4.997, "c": 22.272}, "sites": [["Tl", "6c", 0, 0, 0.1275], ["Ni", "3a", 0, 0, 0], ["Mn", "6c", 0, 0, 0.3333], ["O", "18f", 0, 0.3545, 0.9542]], "relaxed_in": "r²SCAN+U+rVV10 (U = 2.4 eV on Ni and 1.7 eV on Mn)", "starting_structure": "a calculated one, made by putting other elements into a structure from the Materials Project or the Crystallography Open Database and relaxing it with the learned potential PET-OMat"}, "values": {"electron_mass_mₑ": 1.0, "electron_masses_by_direction_mₑ": {"in the ab plane": 1.2, "along c": 0.74}, "electron_density_of_states_mass_mₑ": 2.3, "effective_density_of_conduction_states_at_300_K_per_cm3": 8.6e+19, "conduction_bottom_at": "near k = (0.34, 0.25, 0.81)", "distance_to_the_next_conduction_band_of_its_spin_eV": 0.08, "distance_to_the_conduction_bottom_of_the_other_spin_eV": 0.36, "hole_mass_mₑ": 0.41, "hole_masses_by_direction_mₑ": {"in the ab plane": 0.37, "along c": 0.52}, "hole_density_of_states_mass_mₑ": 0.26, "effective_density_of_valence_states_at_300_K_per_cm3": 3.4e+18, "valence_top_at": "Γ", "distance_to_the_next_valence_band_of_its_spin_eV": 0.62, "distance_to_the_valence_top_of_the_other_spin_eV": 0.08}, "ground_state": {"method": "r²SCAN+U+rVV10", "program": "dft", "energy_above_hull_meV_per_atom": 8, "magnetic_order": "ferrimagnetic", "kind_of_order_is_decided_in_this_method": false}, "notes_on_the_results": {"notes": ["The remaining notes are on the crystal's structure and ground state.", "The magnetic order is undecided, since the lowest states are too close to rank with confidence.", "The gap depends on the order: in r²SCAN+U+rVV10 and on the same k-points, another state, with opposed spins and no net moment, has a gap that is 0.15 eV wider."]}, "run_times": {"this_property": ["r²SCAN+U+rVV10 single point with band energies, 7 runs (11 atoms, 256 k-points, spin-polarised): from 12 s (bands at 320 k-points) to 31 s (bands at 263 k-points) on 16 vCPUs, summing to 2.3 min.", "BoltzTraP2, band interpolation and Boltzmann transport (11 atoms, 6 bands, 648 irreducible k-points): 62 s on 4 vCPUs (Intel Xeon).", "Together these used 41 vCPU-minutes."]}}